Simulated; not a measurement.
{"formula": "Sc5Ge4", "space_group": "Pnma", "property": "dilute substitutional solute", "of": {"solute": "Hf"}, "method": {"name": "r²SCAN supercell, relaxed in a fixed cell and corrected for its strain", "program": "dft", "known_error": "In pure non-magnetic metals, plain r²SCAN missed 22 measured heats of solution by 0.13 eV on average and up to 0.5, 32 changes of volume by 0.6 Å³ and up to 3.8, with transition metals' the worst, and 18 bindings with a vacancy by 0.07 eV and up to 0.2, and all three heats at saturation were 0.3 to 0.7 eV too high; no compound was checked."}, "notes": ["One atom of Hf took the place of one of Sc or Ge in a supercell of 72 atoms that repeats every 10.2 Å, and the atoms were relaxed in the fixed cell. Each of six unlike sites was calculated.", "An element's sites are numbered in the order in which the structure lists them."], "structure": {"cell": {"a": 7.162, "b": 13.773, "c": 7.228}, "sites": [["Sc", "4c", 0.2128, 0.25, 0.0025], ["Sc", "8d", 0.0332, 0.1009, 0.6762], ["Sc", "8d", 0.1204, 0.6191, 0.8384], ["Ge", "4c", 0.08, 0.25, 0.3801], ["Ge", "4c", 0.3406, 0.25, 0.6412], ["Ge", "8d", 0.2199, 0.0434, 0.0312]], "relaxed_in": "r²SCAN", "starting_structure": "a calculated one from the Materials Project"}, "values": {"replaces": "Sc", "site": ["Sc", "4c", 0.2128, 0.25, 0.0025], "heat_of_solution_from_its_element_eV": -0.93, "chemical_potential_of_the_replaced_atom_for_that_heat_from_its_element_eV": -1.18, "heat_of_solution_at_saturation_eV": -0.03, "change_of_volume_Å3_per_solute_atom": 0.4}, "ground_state": {"method": "r²SCAN", "program": "dft", "energy_above_hull_meV_per_atom": 0, "magnetic_order": "none"}, "notes_on_the_results": {"notes": ["Its heat of solution on Sc1 is −0.93 eV, counted from hcp Hf (space group P6_3/mmc), so dissolving it gives off heat. That is for the growth of the host that favours the solute most, with a chemical potential, counted from the element at 0 K, of −1.18 eV for Sc, in equilibrium with solid ScGe from the Materials Project. The heat would be −0.91 eV on Sc3, −0.75 eV on Sc2, 2.68 eV on Ge1, 3.00 eV on Ge3 and 3.21 eV on Ge2, in the growth that favours each. So those differences needn't be site preferences. The Hf prefers the site of Sc1 to that of Ge1 by 3.87 eV where the host is grown poorest in Sc, and the site of Sc1 to that of Ge1 by 3.40 eV where it is poorest in Ge. At saturation the heat on Sc1 is −0.03 eV, with chemical potentials, counted from the elements at 0 K, of −0.69 eV for Hf and −0.97 eV for Sc, in equilibrium with solid Sc₂Hf₃Ge₄ from Alexandria. That heat depends on how stable solid Sc₂Hf₃Ge₄ really is, for which only a predicted structure was used. With little or no cost even then, it may dissolve far beyond the dilute limit, or form a compound that isn't listed.", "With the Hf on Sc1, relaxing moves the nearest atoms: 6 Ge by 0.03 Å inwards on average; 4 Sc by under 0.01 Å. The Hf stays on the site, and as nearest neighbours has 6 Ge at 2.75 to 2.86 Å and 4 Sc at 3.20 to 3.26 Å. By the cell's stress and the host's bulk modulus, each atom of Hf would swell the crystal by 0.4 Å³, or 2% of a mean atom's volume. This state has no moments, and no run started with one on the solute.", "On Sc3 the Hf would change the volume by −1.3 Å³, has next to no moment, and has 6 Ge at 2.68 to 2.84 Å and 1 Sc at 3.20 Å. On Sc2 it would change the volume by −1.1 Å³, has next to no moment, and has 6 Ge at 2.76 to 2.97 Å and 3 Sc at 3.34 Å. On Ge1 it would change the volume by +12.1 Å³, ends 1.11 Å off the site, has a moment of 0.48 μB, and has 4 Ge at 2.66 to 3.19 Å and 5 Sc at 2.81 to 3.16 Å. On Ge3 it would change the volume by +9.4 Å³, ends 0.75 Å off the site, has a moment of 0.83 μB, and has 6 Sc at 2.83 to 3.39 Å and 2 Ge at 2.86 to 3.04 Å.", "No site between the atoms was calculated. Each cell was relaxed again after the Hf had been pushed 0.3 Å off its place, so that no symmetry could hold it. That lowered the cell's energy by 0.38 eV for the lone Hf on Ge1, and the results above are for that form. A lower form may still have been missed. Zero-point motion and the entropy of vibrations are left out."]}, "run_times": {"this_property": ["Choice of a supercell: 2 s on 16 vCPUs (AMD EPYC).", "r²SCAN single point (36 atoms, 216 k-points): 61 s on 16 vCPUs (AMD EPYC).", "r²SCAN single point, 16 runs: from 40 s (36 atoms, 216 k-points) to 16 min (72 atoms, 108 k-points, spin-polarised) on 16 vCPUs (AMD EPYC), summing to 86 min.", "r²SCAN relaxation in a fixed cell, 22 runs (72 atoms, 16 k-points): from 53 s (4 steps) to 9.3 min (spin-polarised, 10 steps) on 16 vCPUs (AMD EPYC), summing to 65 min.", "Together these used 41 vCPU-hours.", "Its runs, timed or not, include those on the perfect crystal, but not any shared ones behind its elements' energies and its competing phases."]}}